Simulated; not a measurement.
{"formula": "V6Mo5Mn", "space_group": "Immm", "property": "plasma frequency and Fermi velocity", "method": {"name": "r²SCAN", "program": "The DFT code and BoltzTraP2 26.3.1", "known_error": "In our tests on 28 metals, its plasma frequencies missed the measured ones by 13% in the median and were mostly too high, most of all in the magnets Fe and FeSn, at 1.7 and 2.6 times the measured."}, "notes": ["BoltzTraP2 interpolated the bands from 14102 irreducible k-points. The sums over the Fermi surface are at 300 K, without spin–orbit coupling. The plasma frequency is Drude's, unscreened. All electrons are taken to have one mean free path λ, which isn't calculated. Correlations that make electrons heavier are left out.", "These are the figures of the magnetic order that is given, and can change much with that order.", "The remaining notes are on the crystal's structure and ground state.", "r²SCAN can give a metal moments that are too large, or that the real one lacks, and can choose the wrong order."], "structure": {"cell": {"a": 4.267, "b": 6.087, "c": 13.032}, "sites": [["V", "4g", 0, 0.2487, 0], ["V", "8l", 0, 0.2511, 0.3329], ["Mo", "2b", 0, 0.5, 0.5], ["Mo", "4i", 0, 0, 0.1676], ["Mo", "4j", 0.5, 0, 0.3369], ["Mn", "2c", 0.5, 0.5, 0]], "relaxed_in": "r²SCAN", "starting_structure": "a calculated one from the Alexandria database"}, "values": {"plasma_frequency_eV": 5.09, "rms_fermi_velocity_1e5_m_per_s": 4.58, "resistivity_times_mean_free_path_1e-16_ohm_m2": 9.49, "lowest_plasma_frequency_eV": 3.84, "highest_plasma_frequency_eV": 6.11, "resistivity_times_mean_free_path_along_best_axis_1e-16_ohm_m2": 7.14, "resistivity_times_mean_free_path_along_worst_axis_1e-16_ohm_m2": 15.2}, "ground_state": {"method": "r²SCAN", "program": "dft", "energy_above_hull_meV_per_atom": 26, "magnetic_order": "antiferromagnetic"}, "notes_on_the_results": {"notes": ["The plasma frequency is 6.11 eV along b, 5.06 along a and 3.84 along c, with a root mean square of 5.09. On their own k-mesh, these sums have 0.67 states per eV and atom at the Fermi level.", "The resistivity times λ is 7.14 × 10⁻¹⁶ Ω m² along b, 9.08 along a and 15.2 along c, with a harmonic mean of 9.49."]}, "run_times": {"this_property": ["r²SCAN single point with band energies, 89 runs (24 atoms, 270 k-points, spin-polarised): from 52 s (bands at 50 k-points) to 3.3 min (bands at 268 k-points) on 16 vCPUs, summing to 3.2 h.", "BoltzTraP2, band interpolation and Boltzmann transport, 5 runs (24 atoms, 36 bands): from 9 s (288 irreducible k-points) to 34 s (1,881 irreducible k-points) on 4 vCPUs, summing to 75 s.", "BoltzTraP2, band interpolation and Boltzmann transport, 2 runs (24 atoms, 36 bands): 2.3 min (5,126 irreducible k-points) and 9.6 min (14,102 irreducible k-points) on 32 vCPUs (AMD EPYC).", "Together these used 58 vCPU-hours."]}}